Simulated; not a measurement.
{"formula": "HfBe", "space_group": "Cmcm", "property": "Bader charges", "method": {"name": "r²SCAN, with Bader's analysis of the density", "program": "our DFT code", "known_error": "In our tests on over 100 crystals, our DFT code's and VASP's mean charges of an element differed by 0.01 e in the median, and by about 0.3 e at most, in perchlorates, where our DFT code's match a calculation with all the electrons."}, "notes": ["A Bader charge is not an oxidation state: in a salt it's usually smaller, and in an alloy it also counts how the atoms share the space.", "Our own script averages the atoms' charges, and gives any maximum of the density on a bond between two like atoms of a non-metal or metalloid to those atoms.", "Electrons between the atoms, as in an electride, count as an atom's unless the density has a maximum there.", "The values leave out spin–orbit coupling.", "The remaining notes are on the crystal's structure and ground state.", "A real form can lie above another if it is made at high pressure or temperature. DFT can also misrank two forms, as r²SCAN puts rutile above anatase, and hcp Co above bcc."], "caution": "Some of these results are doubtful; see the notes after them.", "values": {"mean_charges_e": {"Hf": 0.97, "Be": null}, "mean_basin_volumes_Å3": {"Hf": 17.4, "Be": 11.0}, "electrons_outside_the_atoms_per_formula_unit": null}, "structure": {"cell": {"a": 3.317, "b": 10.032, "c": 3.729}, "sites": [["Hf", "4c", 0, 0.1503, 0.25], ["Be", "4c", 0, 0.439, 0.25]], "relaxed_in": "r²SCAN", "starting_structure": "a calculated one from the Materials Project"}, "ground_state": {"method": "r²SCAN", "program": "our DFT code", "energy_above_hull_meV_per_atom": 45, "magnetic_order": "ferromagnetic", "kind_of_order_is_decided_in_this_method": false}, "notes_on_the_results": {"notes": ["The density has maxima away from the nuclei, whose 0.64 electrons per formula unit belong to no atom.", "Some are so faint that a small change of the density could remove them. Be has −0.34 e with them and about −0.97 without, so its charge is not settled.", "The basins leave out 9% of the cell, where the density is under 0.001 electrons per bohr³ or belongs to no atom.", "The remaining notes are on the crystal's structure and ground state.", "Another structure of this formula, one built by analogy in space group Pm-3m, lies 7 meV per atom below the crystal.", "The magnetic order is undecided, since the lowest states are too close to rank with confidence. DFT often gives a metal weak moments that the real one lacks, so this one's may not be real."]}, "run_times": {"this_property": ["Our DFT code, r²SCAN single point with Bader charges (4 atoms, 3,600 k-points, spin-polarised): 40 s on 16 vCPUs (AMD EPYC)."]}}